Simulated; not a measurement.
{"formula": "RbCoHfS3", "space_group": "P2_1/m", "property": "band gap", "method": {"name": "HSE06, without phonons or spin–orbit coupling, but for the values that name the coupling", "program": "dft", "known_error": "In our tests on 44 magnetic insulators of 3d metals, HSE06 missed the measured gap, mostly an edge of absorption, by 0.7 eV on average, and was usually too wide."}, "notes": ["HSE06 can open a false gap in a magnetic chalcogenide, pnictide or intermetallic compound of V, Cr, Fe, Co or Ni that is really a metal, or make a real gap far too wide: in one of our tests three times the measured one.", "That is with the moments along c, and is only an estimate, since a magnet's band edges may be other states in the two methods.", "Coordinates of k are in the reciprocal axes of the conventional cell.", "The remaining notes are on the crystal's structure and ground state.", "r²SCAN's large moments can open a gap in a chalcogenide or pnictide of Fe, Co or Ni that is really a metal, as FeSe is, though a real gap may also be over twice as wide.", "r²SCAN can choose the wrong magnetic order, or give one to a crystal that really has none."], "values": {"band_gap_eV": 1.24, "gap_type": "indirect", "valence_top_at": "Γ", "conduction_bottom_at": "zone-boundary point k = (0, 0, 0.5)", "least_direct_gap_eV": 1.35, "least_direct_gap_at": "Γ", "band_gap_with_spin_orbit_eV": 1.23}, "structure": {"cell": {"a": 8.775, "b": 3.698, "c": 9.37, "beta": 113.78}, "sites": [["Rb", "2e", 0.2277, 0.25, 0.2511], ["Co", "2e", 0.0798, 0.25, 0.6046], ["Hf", "2e", 0.687, 0.25, 0.1627], ["S", "2e", 0.1249, 0.25, 0.8623], ["S", "2e", 0.5266, 0.25, 0.8564], ["S", "2e", 0.7908, 0.25, 0.4533]], "relaxed_in": "r²SCAN", "starting_structure": "a calculated one from the Alexandria database"}, "ground_state": {"method": "r²SCAN", "program": "dft", "energy_above_hull_meV_per_atom": 0, "band_gap_eV": 0.69, "band_gap_with_spin_orbit_eV": 0.68, "magnetic_order": "antiferromagnetic"}, "notes_on_the_results": {"notes": ["The gap with spin–orbit coupling is HSE06's, less the 0.01 eV that the coupling takes from the gap in r²SCAN on this structure.", "The remaining notes are on the crystal's structure and ground state.", "Against the structure on which the magnetic orders were first compared, the lowest one's relaxation shifts atoms by up to 0.10 Å."]}, "run_times": {"this_property": ["HSE06 single point with band energies (12 atoms, 36 k-points, bands at 5 k-points, spin-polarised): 3.7 min on 16 vCPUs (Intel Xeon)."]}}